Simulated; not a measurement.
{"formula": "CuAlCl4", "space_group": "P-42c", "property": "point defect", "of": {"defect": "S on Cl's site"}, "method": {"name": "DD-RSH-CAM supercell at one k-point, with the atoms held where r²SCAN left them after a search in PBEsol, and corrected for its size", "program": "VASP 6.6.1, with our DFT code for the band gap and the permittivities, and pydefect 0.10.1 for the correction", "known_error": "Four deep acceptors' levels were 0.4 to 1.2 eV deeper than measured."}, "notes": ["Charges from +1 to −1 were calculated, in a supercell of 48 atoms whose images lie 10.9 Å apart. There, at one mean-value k-point, away from Γ, VASP relaxed eight defect structures with PBEsol, and then, with r²SCAN, the best at each charge that the defect held. A relaxation stops, often at its first step in the second functional, once it is predicted to gain under 4 meV more in the first or 8 meV in the second, and that gain is counted. One that runs out of steps may have up to 50 meV left. The size correction (after Kumagai and Oba) uses a static permittivity of 4.1 to 5.4 by axis.", "Only the nearest neighbours are listed, so longer bonds may be left out.", "The remaining notes are on the crystal's structure and ground state.", "r²SCAN puts Cu's and Ag's filled d levels too high, so such a compound's gap is typically 1 to 2 eV too narrow, and can close."], "caution": "Some of these results are doubtful; see the notes after them.", "structure": {"cell": {"a": 5.432, "c": 10.016}, "sites": [["Cu", "2e", 0, 0, 0], ["Al", "2b", 0.5, 0, 0.25], ["Cl", "8n", 0.2329, 0.2711, 0.6278]], "relaxed_in": "r²SCAN", "starting_structure": "a calculated one from the Materials Project"}, "values": {"host_band_gap_eV": 7.38, "stable_charges": [0, -1], "further_charges_may_be_stable": true, "transition_levels": [{"charges": "0/-1", "above_valence_band_eV": 4.27, "below_conduction_band_eV": 3.11}]}, "ground_state": {"method": "r²SCAN", "program": "our DFT code", "energy_above_hull_meV_per_atom": 0, "magnetic_order": "none"}, "notes_on_the_results": {"notes": ["VASP then ran DD-RSH-CAM on three of the defect's structures and on the perfect cell, with the atoms held. Those are the states that were stable in r²SCAN or might become so, and the hybrid hasn't tested any other charge. The valence-band top is the perfect cell's highest level, moved by r²SCAN's step from its k-point to the true top, and the gap of 7.4 eV is DD-RSH-CAM's by our DFT code. DD-RSH-CAM's share of exact exchange falls from 100% at short range to 34% at long range, which is the inverse of the crystal's electronic permittivity, and is half way between at 0.4 Å. In our tests DD-RSH-CAM gives Cu₂O its measured gap, but makes those of CuCl, CuBr and CuI 0.5 to 0.8 eV too wide.", "As the Fermi level rises through the gap, the defect's charge goes from 0 to −1. (0/−1) lies 4.27 eV above the valence-band top and 3.11 eV below the conduction-band bottom. No positive state was found to be stable in the gap.", "Counting from the valence-band top, the study from r²SCAN's energies, in HSE06's gap of 4.5 eV, has (0/−1) at 2.01 eV. That puts (0/−1) 2.48 eV below HSE06's conduction-band bottom.", "At a charge of −1, it has 1 Al at 2.12 Å and 1 Cu at 2.14 Å, where Cl had 1 Al at 2.16 Å and 1 Cu at 2.33 Å, and lies 0.3 Å off the site. At a charge of 0, with one unpaired electron and 89% of the atoms' spin on one Cu, it has 1 Cu at 2.11 Å and 1 Al at 2.20 Å, where Cl had 1 Al at 2.16 Å and 1 Cu at 2.33 Å.", "At a charge of 0, DD-RSH-CAM leaves a force of 0.8 eV/Å, net of any in the perfect cell, on an atom, so that state might gain up to some tenths of an eV by relaxing.", "The study in r²SCAN has these doubts, which the hybrid hasn't tested. A second hole may bond this S to a neighbouring anion, and the search began from few such forms, if any. In our runs most acceptors of this kind with so deep a level also had a stable positive charge, so one may have been missed here, with its level."]}, "run_times": {"this_property": ["Our DFT code, r²SCAN DFPT permittivity and Born charges with their ground state (12 atoms, 36 k-points, further k-points of its own for the field's response): 15 s on 16 vCPUs (AMD EPYC).", "Our DFT code, RPA@r²SCAN dielectric matrix at one q-point with its ground state (12 atoms, 2 k-points, 1,233 empty bands, 150 eV screening cutoff): 30 s on 16 vCPUs (Intel Xeon).", "Our DFT code, DD-RSH-CAM single point (12 atoms, 18 k-points): 34 s on 16 vCPUs (Intel Xeon).", "Our DFT code, DD-RSH-CAM's screened stand-in single point with band energies (12 atoms, 18 k-points, bands at 1 k-point): 32 s on 16 vCPUs (Intel Xeon).", "Our DFT code, r²SCAN single point (12 atoms, 36 k-points): 6 s on 4 vCPUs (Intel Xeon 6975P-C).", "Our DFT code, HSE06 single point with band energies (12 atoms, 18 k-points, bands at 1 k-point): 29 s on 16 vCPUs (AMD EPYC).", "Our DFT code, r²SCAN single point with band energies (12 atoms, 64 k-points, bands at 4 k-points): 13 s on 4 vCPUs (AMD EPYC).", "Our DFT code, r²SCAN DFPT Γ-point phonons, permittivity and Born charges with their ground state (12 atoms, 36 k-points, further k-points of its own for the field's response): 62 s on 4 vCPUs (Intel Xeon 6975P-C).", "pydefect, finite-size charge corrections, 10 runs: 2 to 3 s each on 4 vCPUs, summing to 22 s.", "Its runs, timed or not, include those on the perfect crystal, and the semilocal search for the defect's structures."]}}